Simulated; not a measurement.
{"formula": "Ti4NbIn5", "space_group": "P4/mmm", "property": "electric field gradients and quadrupole couplings", "method": {"name": "r²SCAN", "program": "dft", "known_error": "In our tests on 74 crystals, none a known magnet or with a U, 83 quadrupole couplings lay typically 10% from the measured ones, but small ones can be far off, and in four salts with nearly degenerate d orbitals Fe's Mössbauer splittings were mostly 1.6 to 3 times too large."}, "notes": ["The gradients are for atoms at rest. Vzz is the tensor's principal value of largest size. A coupling is the size of eQVzz/h, for the isotope's tabulated quadrupole moment Q (Stone, IAEA, INDC(NDS)-0833, 2021). A site's number counts its element's sites in the structure's order.", "Spin–orbit coupling is left out, which can move the gradients at and beside In. In our tests it moved some heavy elements' by next to nothing, and Bi's in Bi₂Se₃ by over half.", "The gradients are those of the magnetic state, whose order, uneven filling of the orbitals or slight distortion can give a site a gradient or an asymmetry that the structure's symmetry forbids. Where it makes a site's atoms differ, the largest is given. An NQR line leaves out the hyperfine field of that order, which would split it."], "caution": "Some of these results are doubtful; see the notes after them.", "values": {"sites": {"Ti1": {"Vzz_1e21_V_per_m2": 3.13, "asymmetry": 0.0, "isotope": "49Ti", "quadrupole_coupling_size_MHz": 18.7, "highest_NQR_line_MHz": 4.01}, "Ti2": {"Vzz_1e21_V_per_m2": 3.02, "asymmetry": 0.0, "isotope": "49Ti", "quadrupole_coupling_size_MHz": 18.0, "highest_NQR_line_MHz": 3.87}, "Nb": {"Vzz_1e21_V_per_m2": 6.26, "asymmetry": 0.0, "isotope": "93Nb", "quadrupole_coupling_size_MHz": 48.4, "highest_NQR_line_MHz": 8.07}, "In1": {"Vzz_1e21_V_per_m2": -13.4, "asymmetry": 0.0, "Vzz_axis": "along c", "isotope": "115In", "quadrupole_coupling_size_MHz": 250, "highest_NQR_line_MHz": 41.7}, "In2": {"Vzz_1e21_V_per_m2": -13.5, "asymmetry": 0.0, "Vzz_axis": "along c", "isotope": "115In", "quadrupole_coupling_size_MHz": 252, "highest_NQR_line_MHz": 42.0}, "In3": {"Vzz_1e21_V_per_m2": -13.4, "asymmetry": 0.0, "Vzz_axis": "along c", "isotope": "115In", "quadrupole_coupling_size_MHz": 251, "highest_NQR_line_MHz": 41.8}}}, "structure": {"cell": {"a": 2.975, "c": 21.723}, "sites": [["Ti", "2g", 0, 0, 0.2018], ["Ti", "2g", 0, 0, 0.4006], ["Nb", "1a", 0, 0, 0], ["In", "1d", 0.5, 0.5, 0.5], ["In", "2h", 0.5, 0.5, 0.1019], ["In", "2h", 0.5, 0.5, 0.3012]], "relaxed_in": "r²SCAN", "starting_structure": "a calculated one from the Alexandria database"}, "ground_state": {"method": "r²SCAN", "program": "dft", "energy_above_hull_meV_per_atom": 19, "magnetic_order": "antiferromagnetic"}, "notes_on_the_results": {"notes": ["By Löwdin's projections, In1's p orbital along the axis of Vzz holds 1.03 electrons, and the two across it 0.75 each on average; In2's p orbital along the axis of Vzz holds 0.97 electrons, and the two across it 0.72 each on average; In3's p orbital along the axis of Vzz holds 1.03 electrons, and the two across it 0.75 each on average. These counts move charge from anions to cations, so they compare only between sites with like neighbours, and to about 0.03 electron. In our tests such counts followed large changes of a gradient, but not always those of about 10%.", "At Ti1, Ti2 and Nb, a coarser mesh of k-points may change the gradient by up to a quarter, or by 0.04 × 10²¹ V/m² where it is small.", "The remaining notes are on the crystal's structure and ground state.", "Only some starts reach its moments, and DFT often gives such a metal moments that the real one lacks, so this one's may not be real."]}, "run_times": {"this_property": ["r²SCAN single point with electric field gradients, 2 runs (20 atoms, spin-polarised): 47 s (288 k-points) and 60 s (484 k-points) on 16 vCPUs (AMD EPYC).", "r²SCAN single point (20 atoms, 288 k-points, spin-polarised): 60 s on 16 vCPUs (AMD EPYC).", "Together these used 45 vCPU-minutes."]}}